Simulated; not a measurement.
{"formula": "K2TlInI4", "space_group": "P2/m", "property": "effective masses", "method": {"name": "r²SCAN+rVV10 without spin–orbit coupling or phonons, as the bare bands' conductivity masses, averaged over each edge's carriers at 300 K", "program": "The DFT code and BoltzTraP2 26.3.1", "known_error": "Without spin–orbit coupling, masses in compounds of Tl, Pb, Bi, Po or At can be far off, and in our tests on two lead chalcogenides were about four times the measured ones or more."}, "notes": ["A carrier's mass is the harmonic mean over directions.", "The distance to the next band is the least at one k-point, among the states within 0.1 eV of the edge.", "Spin–orbit coupling on its heavy atoms can change the masses markedly.", "Coordinates of k are in the reciprocal axes of the conventional cell.", "The remaining notes are on the crystal's structure and ground state.", "Without spin–orbit coupling, the gap in r²SCAN+rVV10 of a halide of Tl or Pb is typically about 10% too narrow.", "With spin–orbit coupling a gap in r²SCAN+rVV10 is usually too narrow, so it needn't be nearer the real one than the gap without."], "structure": {"cell": {"a": 8.519, "b": 4.92, "c": 8.602, "beta": 109.29}, "sites": [["K", "1a", 0, 0, 0], ["K", "1e", 0.5, 0.5, 0], ["Tl", "1f", 0, 0.5, 0.5], ["In", "1g", 0.5, 0, 0.5], ["I", "2m", 0.2512, 0, 0.7507], ["I", "2n", 0.2509, 0.5, 0.2499]], "relaxed_in": "r²SCAN+rVV10", "starting_structure": "a calculated one from the Alexandria database"}, "values": {"electron_mass_mₑ": 0.44, "electron_masses_by_direction_mₑ": {"along b": 0.34, "along a": 0.34, "normal to the ab plane": 1.2}, "electron_density_of_states_mass_mₑ": 0.48, "effective_density_of_conduction_states_at_300_K_per_cm3": 8.4e+18, "conduction_bottom_at": "zone-boundary point k = (0, 0, 0.5)", "distance_to_the_next_conduction_band_eV": 0.46, "hole_mass_mₑ": 2.4, "hole_masses_by_direction_mₑ": {"at 12° from the normal to the ab plane": 1.2, "along b": 4.2, "at 12° from a": 4.5}, "hole_density_of_states_mass_mₑ": 3.5, "effective_density_of_valence_states_at_300_K_per_cm3": 1.6e+20, "valence_top_at": "zone-boundary point k = (0, 0, 0.5)", "distance_to_the_next_valence_band_eV": 0.56}, "ground_state": {"method": "r²SCAN+rVV10", "program": "dft", "energy_above_hull_meV_per_atom": 29, "magnetic_order": "none"}, "run_times": {"this_property": ["r²SCAN+rVV10 single point with band energies, 6 runs (8 atoms, 32 k-points): from 6 s (bands at 46 k-points) to 12 s (bands at 320 k-points) on 16 vCPUs, summing to 56 s.", "BoltzTraP2, band interpolation and Boltzmann transport (8 atoms, 3 bands, 705 irreducible k-points): 17 s on 4 vCPUs (Intel Xeon).", "Together these used 16 vCPU-minutes."]}}